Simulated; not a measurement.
{"formula": "Ba2Mg3InGe4", "space_group": "P-4m2", "property": "relaxed structure and formation energy", "method": {"name": "r²SCAN", "program": "dft", "known_error": "On alloys and other crystals with few anions or none in our tests, it missed measured formation enthalpies by 0.05 eV per atom and volumes by 1.5% on average. Its competing phases and elements may have used any of our builds. Put on one zero, their energies agreed within 0.13 meV per atom in nine of ten, but about one magnetic run in fifty ended in another state."}, "notes": ["A learned potential took the relaxation's first steps, and DFT finished it. No distortion of lower symmetry was looked for, except any that an order of spins or orbitals brings, so the crystal may be unstable against one.", "The hull is built from a list of measured and predicted phases of these elements, in the same method. Most of those were relaxed by a learned potential and then loosely by DFT, which in a few left the potential's cell as it was.", "The states at the Fermi level are averaged over about 0.1 eV.", "A label such as Mg1 counts that element's sites, in the structure's order.", "Our list of phases has no other structure of this formula, so none was compared."], "values": {"formation_energy_eV_per_atom": -0.506, "energy_above_hull_meV_per_atom": 34, "cohesive_energy_eV_per_atom": 3.22, "band_gap_eV": 0.0, "states_at_fermi_level_per_eV_per_atom": 0.15, "unenhanced_sommerfeld_coefficient_mJ_per_K2_per_mol_of_atoms": 0.35, "density_g_per_cm3": 4.97, "volume_Å3_per_atom": 25.17, "magnetic_order": "none", "dimensions_of_bonding": 3, "is_polar": false, "nearest_neighbours_Å": {"Mg–Ge": 2.72, "In–Ge": 2.83, "Ba–Ge": 3.56}, "neighbours": {"Ba": "8 Ge (4 at 3.56 and 4 at 3.63 Å), 6 Mg (4 at 3.61 and 2 at 3.78 Å) and 2 In at 3.78 Å", "Mg1": "4 Ge at 2.83 Å, 4 In at 3.35 Å and 4 Ba at 3.78 Å", "Mg2": "5 Ge at 2.72 Å and 4 Ba at 3.61 Å", "In": "4 Ge at 2.83 Å, 4 Mg at 3.35 Å and 4 Ba at 3.78 Å", "Ge1 and Ge2": "4 Mg at 2.72 Å, 4 Ge at 3.35 Å and 4 Ba at 3.56 Å", "Ge3": "3 Mg (1 at 2.72 and 2 at 2.83 Å), 2 In at 2.83 Å and 4 Ba at 3.63 Å"}, "lowest_mixture_of_other_formulas": [{"formula": "BaMg4Ge3", "space_group": "P4/mmm", "share_of_atoms": 0.4, "formation_energy_eV_per_atom": -0.486, "structure_is_from": "the Materials Project"}, {"formula": "BaMg2Ge2", "space_group": "I4/mmm", "share_of_atoms": 0.25, "formation_energy_eV_per_atom": -0.556, "structure_is_from": "the Materials Project"}, {"formula": "BaGe2", "space_group": "Pnma", "share_of_atoms": 0.225, "formation_energy_eV_per_atom": -0.631, "structure_is_from": "the Materials Project"}, {"formula": "BaIn4", "space_group": "I4/mmm", "share_of_atoms": 0.125, "formation_energy_eV_per_atom": -0.513, "structure_is_from": "the Materials Project"}], "energy_above_that_mixture_meV_per_atom": 34}, "structure": {"cell": {"a": 4.74, "c": 11.203}, "sites": [["Ba", "2g", 0, 0.5, 0.263], ["Mg", "1a", 0, 0, 0], ["Mg", "2g", 0, 0.5, 0.6183], ["In", "1b", 0.5, 0.5, 0], ["Ge", "1c", 0.5, 0.5, 0.5], ["Ge", "1d", 0, 0, 0.5], ["Ge", "2g", 0, 0.5, 0.8615]], "relaxed_in": "r²SCAN", "before_relaxation": {"source": "a calculated one from the Alexandria database", "space_group": "P-4m2", "cell": {"a": 4.768, "c": 11.317}, "sites": [["Ba", "2g", 0, 0.5, 0.2607], ["Mg", "1a", 0, 0, 0], ["Mg", "2g", 0, 0.5, 0.6202], ["In", "1b", 0.5, 0.5, 0], ["Ge", "1c", 0.5, 0.5, 0.5], ["Ge", "1d", 0, 0, 0.5], ["Ge", "2g", 0, 0.5, 0.8612]]}}, "notes_on_the_results": {"notes": ["The formation energy is relative to bcc Ba, hcp Mg, tetragonal In and diamond Ge.", "No moments survive from a start with parallel spins."]}, "run_times": {"relaxation_and_ground_state": ["The learned potential PET-MAD, first guess at the structure, which DFT may not use (10 atoms): 14 s on 4 vCPUs (Intel Xeon).", "r²SCAN single point, 4 runs (10 atoms): from 12 s (128 k-points, light settings) to 28 s (384 k-points) on 4 vCPUs (AMD EPYC), summing to 73 s.", "r²SCAN relaxation (10 atoms, 144 k-points, 4 steps): 24 s on 4 vCPUs (AMD EPYC).", "r²SCAN single point with band energies (10 atoms, 196 k-points, bands at 101 k-points): 15 s on 16 vCPUs (AMD EPYC).", "Together these used 11 vCPU-minutes."]}}